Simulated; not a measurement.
{"formula": "Zn2SnSiAs4", "space_group": "I-42m", "property": "Seebeck coefficient against doping and temperature", "of": {"carriers": "electrons"}, "method": {"name": "Boltzmann equation at a constant relaxation time, on HSE06's bands with spin–orbit coupling, as our own script fitted them to its levels and r²SCAN's", "program": "The DFT code and BoltzTraP2 26.3.1", "known_error": "In our tests on 16 doped crystals with gaps under 1 eV in r²SCAN, it missed 66 measured coefficients by 20 μV/K in the median, and nine in ten by under 70."}, "notes": ["BoltzTraP2 interpolated the bands from 224 k-points that symmetry leaves distinct, and misses further points near the edges by about 1 meV.", "Each mass is that of one parabolic band with as many electrons and the same conductivity or Seebeck coefficient. Those are of the electrons alone, and count the undoped crystal's own among them.", "The values without an axis are for grains of all orientations side by side.", "While one sign of carrier conducts, the coefficient depends on how the relaxation time changes with energy, and not on its length. The second set of values has scattering in proportion to the density of states, which in doped crystals missed measurements by more, nearly always falling short, and sometimes had the wrong sign.", "Doping only moves the Fermi level in the static crystal's bands, which is crude at 10²¹ per cm³. Phonon drag and polarons are left out, and whether the crystal can be so doped or so heated isn't calculated."], "caution": "Some of these results are doubtful; see the notes after them.", "values": {"net_doping_per_cm3": [1e+18, 1e+19, 1e+20, 1e+21], "seebeck_coefficient_microvolt_per_K": {"300 K": [-343, -163, -51, null], "600 K": [-442, -250, -99, null], "900 K": [-419, -310, -145, null]}, "seebeck_coefficient_with_scattering_by_density_of_states_microvolt_per_K": {"300 K": [-283, -113, -19, null], "600 K": [-375, -187, -43, null], "900 K": [-392, -236, -70, null]}, "seebeck_coefficient_by_axis_microvolt_per_K": {"a": {"300 K": [-345, -164, -52, null], "600 K": [-444, -253, -102, null], "900 K": [-430, -315, -151, null]}, "c": {"300 K": [-339, -159, -45, null], "600 K": [-433, -241, -87, null], "900 K": [-378, -293, -123, null]}}, "conductivity_over_relaxation_time_1e18_per_ohm_m_s": {"300 K": [0.17, 1.7, 14, null], "600 K": [0.16, 1.6, 14, null], "900 K": [0.18, 1.4, 13, null]}, "conductivity_over_relaxation_time_by_axis_1e18_per_ohm_m_s": {"a": {"300 K": [0.19, 1.9, 17, null], "600 K": [0.19, 1.8, 16, null], "900 K": [0.21, 1.7, 15, null]}, "c": {"300 K": [0.12, 1.2, 8.9, null], "600 K": [0.11, 1.0, 8.3, null], "900 K": [0.12, 0.9, 7.3, null]}}, "undoped_seebeck_coefficient_microvolt_per_K": {"600 K": -299, "900 K": -202}, "undoped_seebeck_coefficient_with_scattering_by_density_of_states_microvolt_per_K": {"600 K": -445, "900 K": -350}, "undoped_seebeck_coefficient_by_axis_microvolt_per_K": {"a": {"600 K": -330, "900 K": -234}, "c": {"600 K": -204, "900 K": -99}}, "undoped_conductivity_over_relaxation_time_1e18_per_ohm_m_s": {"600 K": 0.0047, "900 K": 0.092}, "undoped_conductivity_over_relaxation_time_by_axis_1e18_per_ohm_m_s": {"a": {"600 K": 0.0053, "900 K": 0.11}, "c": {"600 K": 0.0034, "900 K": 0.066}}, "undoped_carriers_of_each_sign_per_cm3": {"600 K": 2.1e+16, "900 K": 4.5e+17}, "fermi_level_above_the_conduction_band_bottom_eV": {"300 K": [-0.03, 0.04, 0.22, null], "600 K": [-0.13, 0.0, 0.2, null], "900 K": [-0.24, -0.07, 0.17, null]}, "conductivity_mass_in_electron_masses": {"300 K": [0.17, 0.17, 0.2, null], "600 K": [0.18, 0.18, 0.21, null], "900 K": [0.2, 0.2, 0.22, null]}, "seebeck_mass_in_electron_masses": {"300 K": [0.31, 0.32, 0.37, null], "600 K": [0.33, 0.34, 0.38, null], "900 K": [0.37, 0.37, 0.42, null]}, "highest_power_factor_over_relaxation_time_1e10_W_per_m_K2_s": {"300 K": 4.6, "600 K": 16, "900 K": 36}, "doping_at_that_power_factor_per_cm3": {"300 K": 2e+19, "600 K": 6e+20, "900 K": 7e+20}, "seebeck_coefficient_at_that_power_factor_microvolt_per_K": {"300 K": -123, "600 K": -54, "900 K": -80}, "with_a_coefficient_of_at_least_100_microvolt_per_K": {"highest_power_factor_over_relaxation_time_1e10_W_per_m_K2_s": {"600 K": 14, "900 K": 29}, "doping_at_that_power_factor_per_cm3": {"600 K": 6e+19, "900 K": 3e+20}, "seebeck_coefficient_at_that_power_factor_microvolt_per_K": {"600 K": -125, "900 K": -101}}, "gap_of_these_bands_eV": 0.69}, "structure": {"cell": {"a": 5.702, "c": 11.432}, "sites": [["Zn", "4d", 0, 0.5, 0.25], ["Sn", "2a", 0, 0, 0], ["Si", "2b", 0, 0, 0.5], ["As", "8i", 0.2297, 0.2297, 0.3697]], "relaxed_in": "r²SCAN", "starting_structure": "a calculated one from the Alexandria database"}, "ground_state": {"method": "r²SCAN", "program": "dft", "energy_above_hull_meV_per_atom": 15, "magnetic_order": "none"}, "notes_on_the_results": {"notes": ["The bands are r²SCAN's, corrected by a fit to HSE06's own levels at 51 k-points. Near the edges the fit misses a point that is left out of it by about 3 meV, on average.", "The bands have a gap of 0.69 eV, against a gap of 0.30 eV in r²SCAN with spin–orbit coupling. HSE06 was made self-consistent on a thin k-mesh, which can widen a narrow gap by about 0.05 eV.", "Within 0.3 eV of their bottom, the conduction bands have minima at the zone-boundary point k = (0.5, 0.5, 0) (2 valleys) and at Γ (one valley, 0.04 eV higher). Here k is in the reciprocal axes of the conventional cell. Valleys with a barrier of under 15 meV between them count as one.", "The undoped crystal's own electrons and holes change the coefficient by 10 μV/K or more up to 10¹⁸ per cm³ at 900 K, and the second set's often at heavier doping and lower temperature too. Those values hang on the gap, and on giving electrons and holes the same relaxation time.", "The undoped values hang on the gap, and the coefficient above all on the assumption that electrons and holes have the same relaxation time. At 600 K they hold only for a perfect crystal, since a real one's defects can outnumber so few carriers. At 300 K the gap is too wide for the sums to give them.", "A null Seebeck coefficient at one doping is where the Fermi level would lie over 0.5 eV beyond the gap, which wasn't calculated.", "The highest power factor is sought among the dopings of 10¹⁷ to 10²¹ per cm³ that give the coefficient the carriers' own sign, and leave the Fermi level within 0.5 eV of the gap. At 600 and 900 K it is still rising at one of those limits. At 600 and 900 K its coefficient is under 100 μV/K in size, so the carriers' own conduction of heat would leave a poor thermoelectric.", "The remaining notes are on the crystal's structure and ground state.", "In r²SCAN, a gap as narrow as this crystal's is often half the real one, or less."]}, "run_times": {"this_property": ["r²SCAN+SOC single point with band energies, 4 runs (8 atoms, 5×5×5 k-mesh): from 14 s (bands at 27 k-points) to 31 s (bands at 99 k-points) on 16 vCPUs (AMD EPYC), summing to 89 s.", "r²SCAN+SOC single point with band energies, 3 runs (8 atoms, 5×5×5 k-mesh): from 21 s to 23 s (both of those: bands at 4 k-points) on 4 vCPUs (AMD EPYC), summing to 67 s.", "Gaussian-process model of a hybrid's correction to the bands, 3 runs: 1 to 2 s each on 4 vCPUs (AMD EPYC), summing to 4 s.", "HSE06+SOC single point with band energies, 2 runs (8 atoms, 16 k-points, light settings): 1.9 min (bands at 20 k-points) and 2.4 min (bands at 26 k-points) on 16 vCPUs (AMD EPYC).", "BoltzTraP2, band interpolation and Boltzmann transport (8 atoms, 14 bands, 224 irreducible k-points): 10 s on 4 vCPUs (AMD EPYC).", "BoltzTraP2, band interpolation and search for valleys (8 atoms, 14 bands, 224 irreducible k-points): 7 s on 4 vCPUs (AMD EPYC).", "Together these used 98 vCPU-minutes."]}}